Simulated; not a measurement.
{"formula": "Pt2InTe3", "space_group": "P-3m1", "property": "band gap", "method": {"name": "HSE06, without phonons or spin–orbit coupling, but for the values that name the coupling", "program": "dft", "known_error": "In our tests HSE06 closed several narrow gaps, of up to 0.3 eV, and an optical one of 0.75 eV. A zero can also be false where the real crystal has a lower symmetry."}, "notes": ["The calculation keeps the crystal's symmetry, so it could miss a gap that needs orbitals or charges to order, or atoms to pair."], "values": {"band_gap_eV": 0.0, "band_gap_with_spin_orbit_eV": 0.0}, "structure": {"cell": {"a": 7.975, "c": 5.403}, "sites": [["Pt", "1a", 0, 0, 0], ["Pt", "3e", 0.5, 0, 0], ["In", "2d", "1/3", "2/3", 0.2977], ["Te", "6i", 0.1706, 0.8294, 0.7497]], "relaxed_in": "r²SCAN+rVV10", "starting_structure": "a calculated one, made by putting other elements into a structure from the Materials Project or the Crystallography Open Database and relaxing it with the learned potential PET-OMat"}, "ground_state": {"method": "r²SCAN+rVV10", "program": "dft", "energy_above_hull_meV_per_atom": 1, "band_gap_eV": 0.0, "band_gap_with_spin_orbit_eV": 0.0, "magnetic_order": "none"}, "notes_on_the_results": {"notes": ["When HSE06 is made self-consistent with spin–orbit coupling, there is still no gap."]}, "run_times": {"this_property": ["HSE06 single point with band energies (12 atoms, 60 k-points, bands at 7 k-points): 56 s on 16 vCPUs (AMD EPYC).", "HSE06 single point (12 atoms, 60 k-points): 31 s on 16 vCPUs (AMD EPYC).", "r²SCAN+SOC single point with band energies (12 atoms, 150 k-points, with a search for the band edges over many further k-points): 23 s on 16 vCPUs (AMD EPYC).", "HSE06+SOC single point with band energies (12 atoms, 60 k-points, bands at 4 k-points): 9.4 min on 16 vCPUs (AMD EPYC).", "r²SCAN single point (12 atoms, 36 k-points): 7 s on 4 vCPUs (AMD EPYC).", "r²SCAN single point (12 atoms, 432 k-points): 10 s on 16 vCPUs (AMD EPYC).", "r²SCAN single point with band energies (12 atoms, 180 k-points, bands at 118 k-points): 19 s on 16 vCPUs (AMD EPYC).", "Together these used 3.1 vCPU-hours."]}}